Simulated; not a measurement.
{"formula": "Mg2ZnSb2", "space_group": "P3m1", "property": "surface energy and band edges", "of": {"face": "(0 0 0 1)", "terminations": ["Mg, with Sb at 1.08 Å beneath it as cut", "Zn, with Sb at 1.02 Å beneath it as cut"]}, "method": {"name": "r²SCAN on a slab", "program": "dft"}, "notes": ["The slab's two sides differ, so its energy and stress are their means, and any pair of numbers is in the order of the terminations.", "The slab is bare and stoichiometric. A learned potential (PET-OMat) chose its cut.", "The values leave out spin–orbit coupling.", "The remaining notes are on the crystal's structure and ground state.", "With spin–orbit coupling a gap in r²SCAN is usually too narrow, so it needn't be nearer the real one than the gap without."], "caution": "Some of these results are doubtful; see the notes after them.", "values": {"mean_surface_energy_J_per_m2": null, "ionisation_energy_eV": null, "electron_affinity_eV": null}, "structure": {"cell": {"a": 4.437, "c": 7.246}, "sites": [["Mg", "1a", 0, 0, 0], ["Mg", "1b", "1/3", "2/3", 0.3668], ["Zn", "1c", "2/3", "1/3", 0.7526], ["Sb", "1a", 0, 0, 0.6124], ["Sb", "1c", "2/3", "1/3", 0.1493]], "relaxed_in": "r²SCAN", "starting_structure": "a calculated one from the Materials Project", "slab": {"atoms": 15, "thickness_A": 21.7, "surface_cell": {"a": 4.44, "b": 4.44, "gamma": 120.0}}}, "ground_state": {"method": "r²SCAN", "program": "dft", "energy_above_hull_meV_per_atom": 19, "magnetic_order": "none"}, "notes_on_the_results": {"notes": ["As cut, the slab seems to have an electric field inside, from a polar cut or from charge that passes between its sides, and it wasn't relaxed. Another termination of this face needn't have one. Such a field tilts a slab's levels, and makes its energy depend on its thickness. So its figures are unreliable, and none is given as a value.", "The cut breaks 5.9 Mg–Sb (2.81 Å) and 5.9 Zn–Sb (2.87 Å) bonds per nm², besides 17.6 Mg–Zn (3.13 Å) contacts, for the two new faces together.", "The remaining notes are on the crystal's structure and ground state.", "Learned potentials relaxed some other structures of this formula and put them higher, and DFT didn't calculate them, so one may still be lower.", "In r²SCAN, a gap as narrow as this crystal's is often half the real one, or less."], "on_the_method": {"known_error": "None applies, since it gives no value."}}, "run_times": {"this_property": ["The learned potential PET-OMat, first guess at the structure, which DFT may not use (5 atoms): 9 s on 4 vCPUs (Intel Xeon).", "The learned potential PET-OMat, screening and relaxations of candidate slabs, 3 runs (at most 128 atoms): from 41 s (1 face) to 4.7 min (12 faces) on 16 vCPUs (AMD EPYC), summing to 6.3 min.", "r²SCAN single point, 15 runs: from 12 s (15 atoms, 169 k-points, cell with vacuum) to 1.9 min (35 atoms, 91 k-points, cell with vacuum) on 16 vCPUs (AMD EPYC), summing to 11 min.", "r²SCAN single point, 10 runs: from 8 s (5 atoms, 245 k-points) to 3.0 min (5 atoms, 1,820 k-points) on 4 vCPUs, summing to 7.4 min.", "r²SCAN relaxation in a fixed cell, 7 runs (cell with vacuum): from 22 s (20 atoms, 15 k-points, 6 steps) to 1.9 min (35 atoms, 45 k-points, 6 steps) on 16 vCPUs (AMD EPYC), summing to 5.4 min.", "r²SCAN single point with band energies, 2 runs (28 k-points, cell with vacuum): 54 s (30 atoms, bands at 26 k-points) and 60 s (35 atoms, bands at 35 k-points) on 16 vCPUs (AMD EPYC).", "r²SCAN single point with band energies, 2 runs (5 atoms, bands at 1 k-point): 7 s (144 k-points) and 7 s (196 k-points) on 4 vCPUs (AMD EPYC).", "HSE06 single point with band energies (5 atoms, 144 k-points, bands at 2 k-points): 23 s on 16 vCPUs (AMD EPYC).", "HSE06 single point, 3 runs (cell with vacuum): from 48 s (20 atoms, 12 k-points) to 91 s (25 atoms, 15 k-points) on 16 vCPUs (AMD EPYC), summing to 3.6 min.", "Together these used 8.2 vCPU-hours.", "These runs were for 4 cuts of its faces together."]}}